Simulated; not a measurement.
{"formula": "La3Cu2Ga4", "space_group": "C2/m", "property": "electric field gradients and quadrupole couplings", "method": {"name": "r²SCAN", "program": "dft", "known_error": "In our tests on 74 crystals, 83 quadrupole couplings of various elements lay typically 10% from the measured ones, and within 25% four times in five, though small ones can be far off."}, "notes": ["The gradients are for atoms at rest. Vzz is the tensor's principal value of largest size. A coupling is the size of eQVzz/h, for the isotope's tabulated quadrupole moment Q (Stone, IAEA, INDC(NDS)-0833, 2021). A site's number counts its element's sites in the structure's order."], "caution": "Some of these results are doubtful; see the notes after them.", "values": {"sites": {"La1": {"Vzz_1e21_V_per_m2": -7.54, "asymmetry": 0.93, "isotope": "139La", "quadrupole_coupling_size_MHz": 37.5, "highest_NQR_line_MHz": 7.3}, "La2": {"Vzz_1e21_V_per_m2": 4.48, "asymmetry": 0.35, "isotope": "139La", "quadrupole_coupling_size_MHz": 22.3, "highest_NQR_line_MHz": 4.73}, "Cu": {"Vzz_1e21_V_per_m2": 3.7, "asymmetry": 0.07, "Vzz_axis": "at 82° to its shortest bond (to Ga)", "isotope": "63Cu", "quadrupole_coupling_size_MHz": 19.7, "highest_NQR_line_MHz": 9.86}, "Ga1": {"Vzz_1e21_V_per_m2": -8.42, "asymmetry": 0.65, "isotope": "69Ga", "quadrupole_coupling_size_MHz": 34.8, "highest_NQR_line_MHz": 18.6}, "Ga2": {"Vzz_1e21_V_per_m2": 3.11, "asymmetry": 0.62, "isotope": "69Ga", "quadrupole_coupling_size_MHz": 12.9, "highest_NQR_line_MHz": 6.83}}}, "structure": {"cell": {"a": 10.945, "b": 4.457, "c": 8.649, "beta": 105.13}, "sites": [["La", "2a", 0, 0, 0], ["La", "4i", 0.3642, 0, 0.318], ["Cu", "4i", 0.3397, 0, 0.6746], ["Ga", "4i", 0.0977, 0, 0.4107], ["Ga", "4i", 0.2775, 0, 0.9316]], "relaxed_in": "r²SCAN", "starting_structure": "a calculated one from the Alexandria database"}, "ground_state": {"method": "r²SCAN", "program": "dft", "energy_above_hull_meV_per_atom": 49, "magnetic_order": "none"}, "notes_on_the_results": {"notes": ["By Löwdin's projections, Cu's d orbitals hold 9.68 electrons, and dxy + dx²−y² − (dxz + dyz)/2 − dz² is −0.02, with z along the axis of Vzz. These counts move charge from anions to cations, so they compare only between sites with like neighbours, and to about 0.03 electron. A positive imbalance makes Vzz more positive, but uneven p orbitals, which aren't counted, often outweigh it.", "At La1, La2, Ga1 and Ga2, a coarser mesh of k-points may change the gradient by up to a quarter, or by 0.04 × 10²¹ V/m² where it is small.", "Where the asymmetry is near 1, Vzz's sign and axis say little.", "The remaining notes are on the crystal's structure and ground state.", "Started from a learned potential's guess instead, DFT relaxes the crystal into another form, with space group C2/m and 22.36 Å³ per atom, which is 20 meV per atom lower.", "Another structure of this formula, one built by analogy with a form of Dy₃Cu₂Ga₄, in space group Cm, lies 20 meV per atom below the crystal."]}, "run_times": {"this_property": ["r²SCAN single point with electric field gradients, 2 runs (9 atoms): 45 s (960 k-points) and 66 s (2,160 k-points) on 16 vCPUs (Intel Xeon).", "r²SCAN single point (9 atoms, 480 k-points): 22 s on 16 vCPUs (Intel Xeon).", "Together these used 35 vCPU-minutes."]}}